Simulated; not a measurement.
{"formula": "SrMgF4", "space_group": "Cmc2_1", "property": "surface energy and band edges", "of": {"face": "(1 0 0)", "termination": "SrMgF4, with SrMgF4 at 1.97 Å beneath it as cut"}, "method": {"name": "r²SCAN on a slab, with HSE06 for the band edges that are marked so", "program": "dft", "known_error": "In our tests on ten faces, ionisation energies were on average 0.4 eV off in HSE06 and 0.8 in r²SCAN, and up to 1.1 and 1.7 too low (MgO), and seven faces' affinities 0.3 and 0.4 eV off on average, and up to 0.9 and 1.2; the surface energy is untested."}, "notes": ["The band edges are the crystal's own, and leave out the face's states in the gap.", "The cut breaks 14.9 Sr–F (2.48 to 2.73 Å) and 5.0 Mg–F (1.97 Å) bonds per nm², for the two new faces together.", "The slab is bare and stoichiometric. A learned potential (PET-OMat) chose its cut and starting positions, from which r²SCAN relaxed it, with its middle held. A reconstruction may have been missed.", "The remaining notes are on the crystal's structure and ground state.", "The gap of a halide in r²SCAN is typically 25 to 35% too narrow, by our tests."], "caution": "Some of these results are doubtful; see the notes after them.", "values": {"surface_energy_J_per_m2": 0.75, "ionisation_energy_eV": 7.88, "electron_affinity_eV": 0.13, "ionisation_energy_hse06_eV": 8.96, "electron_affinity_hse06_eV": -0.17, "filled_surface_states_above_valence_top_eV": 0.37, "tensile_surface_stress_averaged_over_directions_N_per_m": 0.6, "outer_atoms_move_out_from_slab_middle_A": {"F": 0.04, "Sr": -0.16, "Mg": -0.07}}, "structure": {"cell": {"a": 3.942, "b": 14.403, "c": 5.61}, "sites": [["Sr", "4a", 0, 0.1578, 0], ["Mg", "4a", 0, 0.4156, 0.0532], ["F", "4a", 0, 0.0844, 0.5743], ["F", "4a", 0, 0.2984, 0.2457], ["F", "4a", 0, 0.3384, 0.7684], ["F", "4a", 0, 0.4659, 0.3888]], "relaxed_in": "r²SCAN", "starting_structure": "a measured one from the Crystallography Open Database", "slab": {"atoms": 108, "thickness_A": 17.7, "surface_cell": {"a": 5.61, "b": 14.4, "gamma": 90.0}}}, "ground_state": {"method": "r²SCAN", "program": "dft", "energy_above_hull_meV_per_atom": 18, "magnetic_order": "none"}, "notes_on_the_results": {"notes": ["The slab's lowest empty level lies 0.5 eV below the crystal's conduction band. It isn't counted as a state of the face, since it is bound by under 0.7 eV, if at all, and so probably spreads into the vacuum.", "The gap is wider than any in our tests, so the band edges may be off by more than in those."]}, "run_times": {"this_property": ["The learned potential PET-OMat, first guess at the structure, which DFT may not use (12 atoms): 11 s on 4 vCPUs (AMD EPYC).", "The learned potential PET-OMat, screening and relaxations of candidate slabs, 4 runs (at most 128 atoms): from 59 s (1 face) to 7.6 min (14 faces) on 16 vCPUs, summing to 12 min.", "r²SCAN relaxation in a fixed cell (24 atoms, 15 k-points, cell with vacuum, 6 steps): 18 s on 4 vCPUs (AMD EPYC 9R45).", "r²SCAN relaxation in a fixed cell, 5 runs (cell with vacuum): from 23 s (36 atoms, 9 k-points, 5 steps) to 79 s (108 atoms, 6 k-points, 5 steps) on 16 vCPUs (AMD EPYC), summing to 3.5 min.", "r²SCAN single point, 9 runs: from 7 s (12 atoms, 96 k-points) to 59 s (36 atoms, 24 k-points, cell with vacuum) on 4 vCPUs (AMD EPYC), summing to 3.5 min.", "r²SCAN single point, 7 runs: from 15 s (36 atoms, 12 k-points, cell with vacuum) to 6.0 min (60 atoms, 84 k-points, cell with vacuum) on 16 vCPUs (AMD EPYC), summing to 11 min.", "r²SCAN single point with band energies, 3 runs (cell with vacuum): from 57 s (36 atoms, 24 k-points, bands at 33 k-points) to 2.8 min (108 atoms, 8 k-points, bands at 18 k-points) on 16 vCPUs (AMD EPYC), summing to 4.9 min.", "r²SCAN single point with band energies, 2 runs (12 atoms, bands at 1 k-point): 7 s (36 k-points) and 7 s (48 k-points) on 4 vCPUs (AMD EPYC).", "HSE06 single point with band energies (12 atoms, 36 k-points, bands at 3 k-points): 20 s on 16 vCPUs (AMD EPYC).", "HSE06 single point, 3 runs (cell with vacuum): from 2.0 min (24 atoms, 12 k-points) to 16 min (72 atoms, 3 k-points) on 16 vCPUs (AMD EPYC), summing to 23 min.", "Together these used 15 vCPU-hours.", "These runs were for 4 cuts of its faces together."]}}